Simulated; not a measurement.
{"formula": "ScInSe2", "space_group": "R3m", "property": "point defect", "of": {"defect": "In on Se's site", "site": ["Se", "3a", 0, 0, 0.6007]}, "method": {"name": "HSE06 supercell at one k-point, with the atoms held where r²SCAN+rVV10 left them after a search in PBEsol, and corrected for its size", "program": "VASP 6.6.1, with our DFT code for the band gap and the permittivities, our DFT code for the step to the valence-band top, and pydefect 0.10.1 for the correction", "known_error": "This sort of defect wasn't checked systematically, but donors' levels deeper than 0.1 eV were 0.3 eV from measured ones on average, and anion vacancies' 0.5 eV; those tests had no host whose gap r²SCAN closes. Any check of this hybrid's levels against measurement, here or in the notes, used r²SCAN's step from the supercell's highest filled level to the valence-band top. None was repeated with the hybrid's own step, which is used here. That step is calculated in our DFT code, and is taken to be the same in VASP."}, "notes": ["Only the nearest neighbours are listed, so longer bonds may be left out."], "caution": "Some of these results are doubtful; see the notes after them.", "structure": {"cell": {"a": 3.869, "c": 23.192}, "sites": [["Sc", "3a", 0, 0, 0], ["In", "3a", 0, 0, 0.168], ["Se", "3a", 0, 0, 0.3999], ["Se", "3a", 0, 0, 0.6007]], "relaxed_in": "r²SCAN+rVV10", "starting_structure": "a calculated one from the Alexandria database"}, "values": {"host_band_gap_eV": 0.4, "stable_charges": null, "transition_levels": [{"charges": "+1/-1", "above_valence_band_eV": null, "below_conduction_band_eV": null}, {"charges": "-1/-3", "above_valence_band_eV": 0.2, "below_conduction_band_eV": 0.19}]}, "ground_state": {"method": "r²SCAN+rVV10", "program": "our DFT code", "energy_above_hull_meV_per_atom": 46, "magnetic_order": "none"}, "notes_on_the_results": {"notes": ["Charges from +3 to −3 were calculated, in a supercell of 48 atoms whose images lie 11.2 Å apart. There, at one mean-value k-point, away from Γ, VASP relaxed 25 defect structures with PBEsol, and then, with r²SCAN+rVV10, the best at each charge that the defect held. A relaxation stops, often at its first step in the second functional, once it is predicted to gain under 4 meV more in the first or 8 meV in the second, and that gain is counted. One that runs out of steps may have up to 50 meV left. The size correction (after Kumagai and Oba) uses a static permittivity of 31 to 83 by axis. That permittivity may not be converged. Of two sites it is on the one that is lowest at a charge of −3, by 0.03 eV in PBEsol. Its other charges were started only there, and on another site its levels may differ.", "VASP then ran HSE06 on seven of the defect's structures and on the perfect cell, with the atoms held. Those are the states that were stable in r²SCAN or might become so, and the hybrid hasn't tested any other charge. The valence-band top is the perfect cell's highest level, moved by HSE06's own step from its k-point to the true top, and the gap of 0.4 eV is HSE06's by our DFT code. The step from the perfect cell's highest filled level to the valence-band top is 0.84 eV, by two HSE06 runs in our DFT code on r²SCAN+rVV10's structures: the perfect supercell at its one k-point, and the crystal's own cell on a k-mesh. Having only one k-point shifts that level, usually downwards through the exact exchange, and counting the step from it cancels that error.", "As the Fermi level rises through the gap, the defect's charge seems to go from +1 to −1, then −3. (+1/−1) isn't settled: at a charge of 0, its hole might trap itself in so polar a crystal, and no distortion that would trap it was calculated. Whatever that state's energy, the charges +1 and −1 cross 0.08 eV above the valence-band top and 0.31 eV below the conduction-band bottom, so the acceptor level is at least that deep. The charge of +1 may not be stable at all, since the state at a charge of 0 may lie lower. (−1/−3) lies 0.20 eV above the valence-band top and 0.19 eV below the conduction-band bottom. It takes more than one electron at once, but there the charge −2 lies 0.02 eV higher, so near that a negative U isn't shown.", "Counting from the valence-band top, the study from r²SCAN+rVV10's energies, in the same gap, has (0/−1) not settled; (−1/−3) at 0.10 eV.", "At a charge of −3, it has 3 In at 2.93 Å and 3 Sc at 3.06 to 3.11 Å, where Se had 3 Sc at 2.71 Å and 3 In at 3.21 Å, and lies 0.7 Å off the site. At a charge of −1, it has 3 In at 2.90 to 3.00 Å and 3 Sc at 3.20 to 3.33 Å, where Se had 3 Sc at 2.71 Å and 3 In at 3.21 Å, and lies 0.8 Å off the site. At a charge of +1, it has 3 In at 2.98 to 3.03 Å and 3 Sc at 3.29 to 3.46 Å, where Se had 3 Sc at 2.71 Å and 3 In at 3.21 Å, and lies 0.8 Å off the site.", "That near the conduction-band bottom, and at so high a charge, (−1/−3) may not lie in the gap at all, given the error of the correction for the cell's size. Not every starting structure settled in the search for a distortion that traps a hole at a charge of −3, so a lower state at a charge of −2 may have been missed.", "These further numbers aren't settled. By HSE06's own states, at +3, +2, +1, 0, −1, −2 and −3, (0/−1) lies 0.04 eV inside the valence band.", "The remaining notes are on the crystal's structure and ground state.", "Another structure of this formula, one built by analogy with a form of TlScSe₂, in space group R-3m, lies 10 meV per atom below the crystal.", "In r²SCAN+rVV10, a gap as narrow as this crystal's is often half the real one, or less."]}, "run_times": {"this_property": ["Our DFT code, r²SCAN single point, 3 runs (4 atoms): from 7 s (100 k-points) to 36 s (2,646 k-points) on 4 vCPUs (AMD EPYC), summing to 52 s.", "Our DFT code, r²SCAN single point with band energies, 3 runs (4 atoms, 256 k-points): from 11 s (bands at 19 k-points) to 20 s (bands at 151 k-points) on 4 vCPUs (AMD EPYC), summing to 43 s.", "Our DFT code, HSE06 single point with band energies (4 atoms, 196 k-points, bands at 2 k-points): 53 s on 16 vCPUs (AMD EPYC).", "Our DFT code, r²SCAN single point with band energies (4 atoms, 256 k-points, bands at 4 k-points): 7 s on 4 vCPUs (AMD EPYC).", "Our DFT code, r²SCAN DFPT Γ-point phonons, permittivity and Born charges with their ground state (4 atoms, 256 k-points, 500-point k-mesh for the density and further k-points of its own for the field's response): 35 s on 16 vCPUs (AMD EPYC).", "Our DFT code, r²SCAN DFPT Γ-point phonons with their ground state (4 atoms, 1,323 k-points): 27 s on 16 vCPUs (AMD EPYC).", "pydefect, finite-size charge corrections, 35 runs: 2 to 4 s each on 4 vCPUs, summing to 79 s.", "Our DFT code, HSE06 single point of the perfect supercell for the step to the valence-band top (48 atoms, 1 k-point): 28 s on 16 vCPUs (Intel Xeon).", "Our DFT code, HSE06 single point with band edges for the step to the valence-band top (4 atoms, 256 k-points): 21 s on 16 vCPUs (Intel Xeon).", "Its runs, timed or not, include those on the perfect crystal, and the semilocal search for the defect's structures."]}}